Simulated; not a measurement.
{"formula": "NiB2S4O16", "space_group": "C2/c", "property": "band gap", "method": {"name": "HSE06, without phonons or spin–orbit coupling", "program": "dft", "known_error": "In our tests on 44 magnetic insulators of 3d metals, HSE06 missed the measured gap, mostly an edge of absorption, by 0.7 eV on average, and was usually too wide."}, "notes": ["Excitations within a partly filled d shell can absorb light far below this gap.", "Coordinates of k are in the reciprocal axes of the conventional cell.", "The remaining notes are on the crystal's structure and ground state.", "r²SCAN+U can choose the wrong magnetic order, or give one to a crystal that really has none."], "caution": "The crystal's structure or ground state is in some doubt; see the notes after the results.", "values": {"band_gap_eV": 5.71, "gap_type": "direct", "valence_top_at": "zone-boundary point k = (0.5, 0.5, −0.5)", "conduction_bottom_at": "zone-boundary point k = (0.5, 0.5, −0.5)", "least_direct_gap_eV": 5.71, "sizes_of_the_largest_moments_within_atomic_spheres_μB": {"Ni": 1.77}}, "structure": {"cell": {"a": 17.352, "b": 5.306, "c": 14.43, "beta": 125.8}, "sites": [["Ni", "4e", 0, 0.0917, 0.25], ["B", "8f", 0.2317, 0.2249, 0.1249], ["S", "8f", 0.1308, 0.0733, 0.6685], ["S", "8f", 0.1339, 0.4149, 0.9066], ["O", "8f", 0.0753, 0.289, 0.6092], ["O", "8f", 0.0767, 0.3628, 0.3737], ["O", "8f", 0.0852, 0.1767, 0.8709], ["O", "8f", 0.0938, 0.1043, 0.21], ["O", "8f", 0.15, 0.072, 0.0923], ["O", "8f", 0.1956, 0.447, 0.8641], ["O", "8f", 0.2036, 0.4196, 0.0366], ["O", "8f", 0.2333, 0.1431, 0.7693]], "relaxed_in": "r²SCAN+U (U = 2.4 eV on Ni)", "starting_structure": "a calculated one from the Open Quantum Materials Database"}, "ground_state": {"method": "r²SCAN+U", "program": "dft", "energy_above_hull_meV_per_atom": 0, "band_gap_eV": 4.36, "magnetic_order": "ferromagnetic", "kind_of_order_is_decided_in_this_method": false}, "notes_on_the_results": {"notes": ["Both edges belong to the minority spin.", "The valence bands are as high at Γ, to within 0.01 eV.", "The remaining notes are on the crystal's structure and ground state.", "The magnetic order is undecided, since the lowest states are too close to rank with confidence.", "The gap depends on the order: in r²SCAN+U and on the same k-points, another state, with opposed spins and no net moment, has a gap that is 0.12 eV wider."]}, "run_times": {"this_property": ["HSE06 single point with band energies (46 atoms, 16 k-points, bands at 5 k-points, spin-polarised): 1.8 min on 16 vCPUs (AMD EPYC)."]}}